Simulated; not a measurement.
{"formula": "Sr11InP9", "space_group": "Iba2", "property": "relaxed structure and formation energy", "method": {"name": "r²SCAN+rVV10", "program": "dft"}, "notes": ["A learned potential took the relaxation's first steps, and DFT finished it. No distortion of lower symmetry was looked for, except any that an order of spins or orbitals brings, so the crystal may be unstable against one.", "The hull is built from a list of measured and predicted phases of these elements, in the same method. Most of those were relaxed by a learned potential and then loosely by DFT, which in a few left the potential's cell as it was.", "A label such as Sr1 counts that element's sites, in the structure's order.", "The formation energy is relative to fcc Sr (ferromagnetic in r²SCAN+rVV10, unlike the real metal; the moments lower that metal by about 8 meV per Sr atom), fcc In and black P (measured enthalpies usually start from red P or else from white P, which lies higher).", "Our list of phases has no other structure of this formula, so none was compared.", "The gap in r²SCAN+rVV10 is typically 20 to 30% too narrow, by our tests."], "structure": {"cell": {"a": 11.481, "b": 12.326, "c": 16.079}, "sites": [["Sr", "4a", 0, 0, 0], ["Sr", "8c", 0.0797, 0.2784, 0.0244], ["Sr", "8c", 0.0936, 0.2749, 0.3375], ["Sr", "8c", 0.1541, 0.182, 0.6789], ["Sr", "8c", 0.1829, 0.4474, 0.5523], ["Sr", "8c", 0.1863, 0.4461, 0.812], ["In", "4a", 0, 0, 0.283], ["P", "4b", 0, 0.5, 0.4302], ["P", "8c", 0.0281, 0.412, 0.1834], ["P", "8c", 0.1279, 0.1168, 0.1789], ["P", "8c", 0.1403, 0.1344, 0.8653], ["P", "8c", 0.1721, 0.1785, 0.499]], "relaxed_in": "r²SCAN+rVV10", "before_relaxation": {"source": "a guess, made by putting other elements into another crystal's structure, and relaxing or resizing it with learned potentials", "space_group": "Iba2", "cell": {"a": 11.529, "b": 12.372, "c": 16.144}, "sites": [["Sr", "4a", 0, 0, 0], ["Sr", "8c", 0.08, 0.2786, 0.0252], ["Sr", "8c", 0.0929, 0.2746, 0.3378], ["Sr", "8c", 0.1541, 0.182, 0.6792], ["Sr", "8c", 0.1832, 0.4474, 0.5527], ["Sr", "8c", 0.1862, 0.4474, 0.812], ["In", "4a", 0, 0, 0.2829], ["P", "4b", 0, 0.5, 0.4307], ["P", "8c", 0.0285, 0.4121, 0.1839], ["P", "8c", 0.1275, 0.1165, 0.1796], ["P", "8c", 0.1389, 0.134, 0.865], ["P", "8c", 0.1722, 0.179, 0.4997]]}}, "values": {"formation_energy_eV_per_atom": -1.267, "energy_above_hull_meV_per_atom": 0, "cohesive_energy_eV_per_atom": 3.93, "band_gap_eV": 1.63, "gap_is_direct": false, "least_direct_gap_eV": 1.7, "density_g_per_cm3": 3.96, "volume_Å3_per_atom": 27.09, "magnetic_order": "none", "dimensions_of_bonding": 3, "is_polar": true, "nearest_neighbours_Å": {"P–P": 2.26, "In–P": 2.65, "Sr–P": 2.9}, "neighbours": {"Sr1": "6 P (2 at 2.96, 2 at 3.17 and 2 at 3.54 Å) and 1 In at 3.49 Å [SrP₆ octahedron, uneven bonds, angles 71 to 98°]", "Sr2": "6 P at 2.93 to 3.25 Å [SrP₆ octahedron, uneven bonds, angles 74 to 104°]", "Sr3": "6 P at 2.99 to 3.33 Å", "Sr4": "7 P at 2.90 to 3.83 Å, 1 In at 3.31 Å and 9 Sr at 3.85 to 4.05 Å [distorted SrP₇ pentagonal bipyramid]", "Sr5": "7 P at 2.95 to 3.76 Å and 6 Sr at 3.61 to 4.00 Å [distorted SrP₇ pentagonal bipyramid]", "Sr6": "6 P (5 at 2.94 to 3.26 and 1 at 3.75 Å), 2 Sr at 3.62 and 3.74 Å and 1 In at 3.69 Å [1 more P at 3.97 Å]", "In": "4 P (2 at 2.65 and 2 at 2.66 Å) and 2 Sr at 3.31 Å [InP₄ tetrahedron, angles 102 to 120°]", "P1": "8 Sr at 2.94 to 3.33 Å", "P2": "1 P at 2.26 Å and 8 Sr at 3.09 to 3.83 Å", "P3": "1 In at 2.65 Å and 8 Sr at 3.08 to 3.70 Å", "P4": "1 In at 2.66 Å and 7 Sr (6 at 3.06 to 3.28 and 1 at 3.76 Å)", "P5": "8 Sr at 2.90 to 3.75 Å"}, "shortest_distances_of_other_pairs_Å": {"Sr–Sr": 3.57}, "lowest_mixture_of_other_formulas": [{"formula": "Sr5P4", "space_group": "Cmce", "share_of_atoms": 0.771, "formation_energy_eV_per_atom": -1.302, "structure_is_by_analogy": true}, {"formula": "Sr3InP3", "space_group": "Pnma", "share_of_atoms": 0.2, "formation_energy_eV_per_atom": -1.168, "structure_is_from": "the Materials Project"}, {"formula": "SrIn2", "space_group": "P6_3/mmc", "share_of_atoms": 0.029, "formation_energy_eV_per_atom": -0.626, "structure_is_from": "the Materials Project"}], "energy_above_that_mixture_meV_per_atom": -11}, "notes_on_the_results": {"notes": ["Through its 6 to 7 P, each Sr shares faces with 5 to 10 Sr and 0 to 1 In, edges with 1 to 6 Sr and 0 to 2 In, and corners with 14 to 16 Sr and 0 to 2 In. Through its 4 P, In shares faces with 2 Sr, edges with 6 Sr, and corners with 12 Sr.", "The relaxed crystal is itself among the listed phases, one built by analogy with a form of Sr₁₁InSb₉.", "No moments survive from a start with parallel spins.", "The band gap is indirect, from Γ to the zone-boundary point k = (0.5, 0.5, 0). The least direct gap lies at Γ. Here k is in the reciprocal axes of the conventional cell."], "on_the_method": {"known_error": "On compounds with a large volume per atom in our tests, it missed measured formation enthalpies by 0.06 eV per atom and volumes by 1.7% on average. Its competing phases and elements may have used any of our builds. Put on one zero, their energies agreed within 0.13 meV per atom in nine of ten, but about one magnetic run in fifty ended in another state."}}, "run_times": {"relaxation_and_ground_state": ["The learned potential PET-MAD, first guess at the structure, which DFT may not use (42 atoms): 9 s on 4 vCPUs (AMD EPYC).", "r²SCAN+rVV10 single point, 2 runs (42 atoms): 17 s (45 k-points) and 21 s (2×2×2 k-mesh, spin-polarised) on 16 vCPUs (AMD EPYC).", "r²SCAN+rVV10 relaxation (42 atoms, 2×2×2 k-mesh, 5 steps): 15 s on 16 vCPUs (AMD EPYC).", "r²SCAN+rVV10 single point with band energies, 2 runs (42 atoms, 2×2×2 k-mesh): 33 s (bands at 23 k-points) and 39 s (bands at 19 k-points) on 16 vCPUs (AMD EPYC).", "Together these used 34 vCPU-minutes."]}}